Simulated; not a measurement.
{"formula": "YVO4", "space_group": "I4_1/amd", "property": "an insulator's quasiparticle gap, as photoemission measures it", "method": {"name": "G₀W₀, starting from the crystal as relaxed in r²SCAN", "program": "dft", "settings": {"start": "r²SCAN"}, "as_run": ["G₀W₀ from r²SCAN, by the DFT code, on the structure that r²SCAN relaxed in the DFT code, with the screening's full dependence on frequency and without spin–orbit coupling or phonons."], "by_quantity": ["band gap, least direct gap: G₀W₀ from r²SCAN"], "in_general": "One step of many-body perturbation theory corrects a starting functional's band edges for screened exchange and correlation. Excitons, phonons and spin–orbit coupling, which usually lower absorption edges, are left out. Started from r²SCAN it averaged 0.1 eV above 24 simple solids' measured gaps, and started from HSE06 0.3, scattering by 0.2. Those tests extrapolated the basis, where this calculation takes the DFT code's correction for it, and their errors needn't hold where compact d or f levels form a band edge. The DFT code calculates the quasiparticle levels. Our own scripts extrapolate them in k-points, apply the DFT code's correction for the incomplete basis, interpolate the corrections onto the crystal's denser bands, and for heavy atoms may estimate spin–orbit coupling from its effect in r²SCAN."}, "notes": ["G₀W₀ from r²SCAN, by the DFT code, on the structure that r²SCAN relaxed in the DFT code, with the screening's full dependence on frequency and without spin–orbit coupling or phonons."], "caution": "Some of these results are doubtful; see the notes after them.", "values": {"band_gap_by_G₀W₀_from_r²SCAN_in_eV": 4.97, "least_direct_gap_by_G₀W₀_from_r²SCAN_in_eV": 4.97, "excess_of_the_least_direct_gap_over_the_band_gap_by_G₀W₀_from_r²SCAN_in_eV": 0}, "structure": {"origin_choice": 2, "cell": {"a": 7.129, "c": 6.284}, "sites": [["Y", "4a", 0, 0.75, 0.125], ["V", "4b", 0, 0.25, 0.375], ["O", "16h", 0, 0.066, 0.2014]], "relaxed_in": "r²SCAN", "starting_structure": "a measured one from the Crystallography Open Database"}, "notes_on_the_results": {"notes": ["Band gap by G₀W₀: 4.97 eV, direct, at Γ. Other k-points, in another valley or along a flat band, lie so near an edge in energy that whether the gap is direct is too close to tell. Taken at face value, the valence band is 0.01 eV lower at a point near k = (0, 0, 0.25) than at Γ. Here k is in the reciprocal axes of the conventional cell.", "In r²SCAN, G₀W₀'s two edge states lie 3.34 eV apart. With bare exact exchange in place of r²SCAN's exchange and correlation they would lie 15.3 eV apart, so screening takes back 10.3 eV. The quasiparticles' weights Z are 0.75 at the top and 0.76 at the bottom.", "Convergence: 64 k-points, with the screening and the empty bands cut off at 100 eV, give an unconverged 5.21 eV between the final edge states. Extrapolating the mesh, from 32 and 64 points, changes that by 0.00 eV. The DFT code's own correction for the incomplete basis, taken from two further runs on that finer mesh, one without it and one with it and with the program's own choice of bands and screening cutoff, changes those states' separation by −0.23 eV. The numerical error is about ±0.25 eV, mostly from the basis. That error's share from the basis isn't measured for this crystal, but is taken as 40% of the correction, and at least 0.25 eV.", "The compact d levels of V converge very slowly with the basis in GW, so where they form a band edge, the gap rests on the DFT code's correction for that basis, and may be off by a few tenths of an eV. But its accuracy isn't established for V, where the error may be larger. Spin–orbit coupling changes r²SCAN's gap by under 0.02 eV."], "on_the_method": {"caveats": ["The compact d levels of V converge very slowly with the basis in GW, so where they form a band edge, the gap rests on the DFT code's correction for that basis, and may be off by a few tenths of an eV. But its accuracy isn't established for V, where the error may be larger.", "The numerical error is about ±0.25 eV, mostly from the basis. That error's share from the basis isn't measured for this crystal, but is taken as 40% of the correction, and at least 0.25 eV."], "uncertainty_of_the_calculation": {"band gap": "0.25 eV"}}}, "run_times": {"this_calculation": ["G₀W₀@r²SCAN quasiparticle energies with their ground state (12 atoms, 32 k-points, 411 bands, 100 eV screening cutoff): 3.0 min on 4 vCPUs (AMD EPYC).", "G₀W₀@r²SCAN quasiparticle energies with their ground state (12 atoms, 4×4×4 k-mesh, 411 bands, 100 eV screening cutoff): 2.9 min on 16 vCPUs (AMD EPYC).", "G₀W₀@r²SCAN quasiparticle energies without the basis correction, with their ground state (12 atoms, 4×4×4 k-mesh, 411 bands, 100 eV screening cutoff): 42 s on 4 vCPUs (Intel Xeon).", "G₀W₀@r²SCAN quasiparticle energies with the basis correction, with their ground state (12 atoms, 4×4×4 k-mesh, 300 bands, 100 eV screening cutoff): 43 s on 4 vCPUs (Intel Xeon).", "r²SCAN single point with band energies, 2 runs (12 atoms, 4×4×4 k-mesh): 3 s (bands at 1 k-point) and 4 s (bands at 10 k-points) on 4 vCPUs (AMD EPYC).", "r²SCAN+SOC single point with band energies (12 atoms, 4×4×4 k-mesh, with a search for the band edges over many further k-points): 26 s on 16 vCPUs (AMD EPYC).", "Together these used 72 vCPU-minutes."]}}